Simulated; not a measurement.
{"formula": "CoCl2", "space_group": "R-3m", "property": "relaxed structure and ground state", "method": {"name": "vdW-DF2", "program": "VASP 6.6.1", "in_general": "The crystal is relaxed with density functional theory in VASP, a plane-wave PAW code, using vdW-DF2, a nonlocal van der Waals functional, with spin. DFT starts from a learned potential's guess (PET-MAD or PET-OMat) where that lies near the starting structure, and from the starting structure too where the guess goes far. A few collinear magnetic orders are tried wherever a moment survives, and the relaxation keeps the starting symmetry unless such an order lowers it. All this is at 0 K, for perfectly ordered crystals, without zero-point energy, spin–orbit coupling or a Hubbard U. VASP gives the energies, forces and stresses, and our own optimiser moves the atoms and the cell, with the stress corrected for the finite cutoff.", "caveats": ["This functional's exchange is a GGA's, which makes a magnetic insulator's gap far too narrow, or closes it. In our test rev-vdW-DF2 gave NiCl₂ 1.0 eV, where HSE06 gave 4.2."]}, "notes": ["This functional's exchange is a GGA's, which makes a magnetic insulator's gap far too narrow, or closes it. In our test rev-vdW-DF2 gave NiCl₂ 1.0 eV, where HSE06 gave 4.2."], "values": {"volume_Å3_per_atom": 22.6, "density_g_per_cm3": 3.18, "formation_energy_eV_per_atom": -0.899, "band_gap_eV": 0.73, "least_direct_gap_eV": 0.77, "magnetic_order": "antiferromagnetic", "net_spin_moment_μB_per_formula_unit": 0.0, "largest_atomic_spin_moment_μB": 2.53}, "structure": {"cell": {"a": 3.667, "c": 17.467}, "sites": [["Co", "3a", 0, 0, 0], ["Cl", "6c", 0, 0, 0.2558]], "relaxed_in": "vdW-DF2", "starting_structure": "a measured one from the Crystallography Open Database", "before_relaxation": {"space_group": "R-3m", "cell": {"a": 3.543, "c": 17.431}, "sites": [["Co", "3a", 0, 0, 0], ["Cl", "6c", 0, 0, 0.25]]}}, "measured": ["Measured at an unlisted temperature: a = 3.543 Å and c = 17.431 Å (Zeitschrift für Kristallographie 88, 136, 1934; COD 1011293). Cells that old were often given in kX units, and so may be 0.2% too short. The relaxed volume is 7.3% larger. In the measured cell, the relaxed fractional coordinates put every atom within 0.11 Å of its measured place."], "notes_on_the_results": {"notes": ["Relaxed CoCl₂: space group R-3m, 3 atoms in the primitive cell, 22.60 Å³ per atom, 3.18 g/cm³", "Neighbours: Co has 6 Cl at 2.51 Å [CoCl₆ octahedron, angles 86 to 94°]. Cl has 3 Co at 2.51 Å. The shortest Co–Co distance is 3.67 Å.", "The strongest bonds, judged by their lengths, form layers, and the shortest contact between those is Cl–Cl at 3.77 Å.", "DFT ends in this structure both from the starting structure and from a learned potential's guess.", "Formation energy: −0.899 eV per atom, from ferromagnetic hcp Co (space group P6_3/mmc) and Cl₂ molecules.", "Magnetism: antiferromagnetic, with no net moment. Spins are parallel out to 3.67 Å, and opposed in all of the Co–Co pairs at 6.20 Å and in none at 6.35 Å. The spins form alternating (001) layers, 5.8 Å apart. The moments within atomic spheres, whose radii are about 0.4 of each atom's shortest bond and so grow with it, are Co ±2.53, Cl ±0.17 μB.", "This is the lowest state found from seven collinear starts. On the structure relaxed from parallel spins, rougher runs with fewer k-points give the states these energies in meV per Co, by the share of Co–Co pairs that are opposed: this order (none at 3.67 Å, all at 6.21 Å and none at 6.35 Å), −3.2; parallel, 0; 2/3 at 3.67 Å, 1/3 at 6.21 Å and 1/3 at 6.35 Å, +2.1; 2/3 at 3.67 Å, 2/3 at 6.21 Å and 1/3 at 6.35 Å, +3.1. With each relaxed and with the full k-points, this state lies 2.9 meV per Co below parallel spins. The list leaves out further states, from +4.9 up.", "Band gap (vdW-DF2): 0.73 eV, indirect. The least direct gap is 0.77 eV. That is in the zone of the magnetic cell, which is twice as large as the crystal's primitive cell and folds its bands."]}, "run_times": {"this_calculation": ["VASP, vdW-DF2 single point, 14 runs: from 14 s (3 atoms, 108 k-points, light settings) to 5.5 min (12 atoms, 64 k-points, spin-polarised, light settings) on 16 vCPUs, summing to 17 min.", "The learned potential PET-OMat, finite-difference Hessian to precondition DFT's relaxation, 5 runs: from 6 s (3 atoms) to 9 s (6 atoms) on 4 vCPUs (AMD EPYC), summing to 38 s.", "VASP, vdW-DF2 relaxation, 5 runs (spin-polarised): from 91 s (3 atoms, 196 k-points, 3 steps) to 9.6 min (3 atoms, 196 k-points, 11 steps) on 16 vCPUs, summing to 18 min.", "VASP, vdW-DF2 single point with band energies (6 atoms, 128 k-points, bands at 132 k-points, spin-polarised): 2.2 min on 16 vCPUs (Intel Xeon).", "Together these used 9.8 vCPU-hours."]}}